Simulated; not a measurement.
{"formula": "Ag2ThF6", "space_group": "Immm", "property": "orbital make-up of the electronic states", "method": {"name": "r²SCAN, with Löwdin's projections of the states", "program": "our DFT code", "known_error": "In our tests on 61 crystals, our DFT code and VASP agreed within 0.05 eV on a centre and 1 point on a share nine times in ten, but another choice of orbitals often changes a share by 10 to 60% of itself, and typically moves a centre by 0.1 eV, or by 0.3 for an early metal's d and 0.7 for a metal's p."}, "notes": ["Our DFT code projects the states on free atoms' orbitals, made orthogonal by Löwdin's method, and our own script averages over energy, so counts and shares are approximate.", "A shell's centre is the mean energy of the middle 80% of its filled states, over all its element's atoms, and its marks are the means around their 10% and 90% points. Its count includes its share of the bonds, so a formally empty shell has one too.", "What a shell has below the lowest energy that is counted, as in the 2s bands of N, O and F, is left out, so its count can be short.", "Energies are from the valence-band top, and states are counted down to −12 eV. A shell may have gaps between its marks, so its centre is a mean and needn't be a level. Weight in a distant band can pull a mark far out, and the centre too.", "The shares of the highest filled and the lowest empty state are means over any states that are degenerate with them. Those within 0.3 eV can differ, since a flatter band nearby can outweigh that state.", "In reality the 5f states of Th are much changed by spin–orbit coupling and by correlation, which are left out, so their figures are only a rough guide.", "The d shell of Th is wide enough to take in part of the neighbours' states, so its weight in the filled states can be too high.", "The f shell of Th is empty in the free atom, so its count is mixed in from other states, and its weight in the filled states depends much on the projection.", "These states are calculated without spin–orbit coupling, which would split Th 5f and Th 6d.", "The remaining notes are on the crystal's structure and ground state.", "r²SCAN puts Cu's and Ag's filled d levels too high, so such a compound's gap is typically 1 to 2 eV too narrow, and can close."], "caution": "Some of these results are doubtful; see the notes after them.", "values": {"filled_shells": {"Ag 4d": {"electrons_per_atom": 10.0, "centre_eV": -0.58, "lower_mark_eV": -1.9, "upper_mark_eV": -0.2}, "Th 6d": {"electrons_per_atom": 1.1, "centre_eV": -5.02, "lower_mark_eV": -5.6, "upper_mark_eV": -3.4}, "Th 5f": {"electrons_per_atom": 0.6, "centre_eV": -3.99, "lower_mark_eV": -5.0, "upper_mark_eV": -2.4}, "F 2p": {"electrons_per_atom": 5.5, "centre_eV": -3.99, "lower_mark_eV": -5.2, "upper_mark_eV": -2.7}}, "shares_within_0.3_eV_of_the_valence_band_top_percent": {"Ag 4d": 85, "F 2p": 14}, "shares_within_0.3_eV_of_the_conduction_band_bottom_percent": {"F 2p": 4, "the rest": 96}, "shares_of_the_highest_filled_state_percent": {"Ag 4d": 80, "F 2p": 20}, "shares_of_the_lowest_empty_state_percent": {"F 2p": 2, "the rest": 97}}, "structure": {"cell": {"a": 4.082, "b": 5.708, "c": 12.14}, "sites": [["Ag", "4i", 0, 0, 0.3232], ["Th", "2a", 0, 0, 0], ["F", "4h", 0, 0.2788, 0.5], ["F", "8l", 0, 0.242, 0.1494]], "relaxed_in": "r²SCAN", "starting_structure": "a calculated one from the Alexandria database"}, "ground_state": {"method": "r²SCAN", "program": "our DFT code", "energy_above_hull_meV_per_atom": 37, "magnetic_order": "none"}, "notes_on_the_results": {"notes": ["The rest of the states lies in shells that aren't named, such as most elements' outer s, or in no orbital, as between the atoms. At the conduction-band bottom it is so large that the named shells are a poor description. Most metals' empty p shells aren't projected on, so their neighbours' counts and shares take in part of that weight."]}, "run_times": {"this_property": ["Our DFT code, r²SCAN single point with density of states (9 atoms, 7×7×7 k-mesh, 14×14×14 k-mesh for the density of states): 28 s on 16 vCPUs (Intel Xeon)."]}}